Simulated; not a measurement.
{"formula": "Ba2SrBN3", "space_group": "P4/mmm", "property": "infrared spectrum", "method": {"name": "r²SCAN, from the harmonic vibrations at Γ and the Born charges", "program": "dft", "known_error": "In our tests of r²SCAN on 200 measured infrared and Raman lines of 41 crystals, half of the frequencies were within 1.6% and nine in ten within 7%, soft ones worst, but no intensity was compared with a measurement."}, "notes": ["By symmetry, the optical modes are 2A1g + 2Eg, seen in Raman spectra alone; and 4A2u + 4Eu, seen in infrared spectra alone.", "Only a few kinds of bond are examined in naming a mode's motion, so it may also stretch others.", "The lines are at their harmonic, transverse frequencies, and a negative one is imaginary. Stability away from Γ wasn't calculated. Intensities are areas, averaged over directions and for a mole of the formula as it's written. A relative one has the largest as 100, and is null where symmetry forbids the line. Brackets give the direction of the field that is absorbed. Only the main shares of the kinetic energy are given.", "The remaining notes are on the crystal's structure and ground state.", "The gap in r²SCAN is typically 20 to 30% too narrow, by our tests."], "caution": "Some of these results are doubtful; see the notes after them.", "structure": {"cell": {"a": 4.027, "c": 8.561}, "sites": [["Ba", "2g", 0, 0, 0.2906], ["Sr", "1c", 0.5, 0.5, 0], ["B", "1d", 0.5, 0.5, 0.5], ["N", "1a", 0, 0, 0], ["N", "2h", 0.5, 0.5, 0.342]], "relaxed_in": "r²SCAN", "starting_structure": "a calculated one, made by putting other elements into a structure from the Materials Project or the Crystallography Open Database and relaxing it with the learned potential PET-OMat"}, "values": {"infrared_active_lines": 8, "strongest_line_cm-1": null, "as_calculated_for_the_unstable_structure": {"strongest_line_cm-1": 1674, "its_intensity_km_per_mol": 2366, "total_intensity_km_per_mol": 7593, "highest_polar_longitudinal_frequency_cm-1": 1711, "lines": [{"frequency_cm-1": -118, "symmetry": "Eu (⊥ c)", "relative_intensity": 58, "raman_active": false, "kinetic_energy": "N 92%"}, {"frequency_cm-1": 49, "symmetry": "Eg", "relative_intensity": null, "raman_active": true, "kinetic_energy": "Ba 92%"}, {"frequency_cm-1": 70, "symmetry": "A2u (∥ c)", "relative_intensity": 13, "raman_active": false, "kinetic_energy": "Sr 44%, N 40%", "motion": "shifts BN₂ groups"}, {"frequency_cm-1": 98, "symmetry": "Eu (⊥ c)", "relative_intensity": 0, "raman_active": false, "kinetic_energy": "Sr 71%, Ba 22%"}, {"frequency_cm-1": 156, "symmetry": "A2u (∥ c)", "relative_intensity": 7, "raman_active": false, "kinetic_energy": "Sr 34%, Ba 31%, N 25%"}, {"frequency_cm-1": 169, "symmetry": "A1g", "relative_intensity": null, "raman_active": true, "kinetic_energy": "Ba 100%"}, {"frequency_cm-1": 197, "symmetry": "Eg", "relative_intensity": null, "raman_active": true, "kinetic_energy": "N 92%", "motion": "turns BN₂ groups"}, {"frequency_cm-1": 199, "symmetry": "Eu (⊥ c)", "relative_intensity": 46, "raman_active": false, "kinetic_energy": "N 67%, B 21%", "motion": "shifts BN₂ groups"}, {"frequency_cm-1": 440, "symmetry": "A2u (∥ c)", "relative_intensity": 91, "raman_active": false, "kinetic_energy": "N 97%"}, {"frequency_cm-1": 603, "symmetry": "Eu (⊥ c)", "relative_intensity": 5, "raman_active": false, "kinetic_energy": "B 76%, N 24%", "motion": "bends BN₂ groups"}, {"frequency_cm-1": 1010, "symmetry": "A1g", "relative_intensity": null, "raman_active": true, "kinetic_energy": "N 100%", "motion": "stretches B–N symmetrically"}, {"frequency_cm-1": 1674, "symmetry": "A2u (∥ c)", "relative_intensity": 100, "raman_active": false, "kinetic_energy": "B 72%, N 28%", "motion": "stretches B–N antisymmetrically"}]}}, "ground_state": {"method": "r²SCAN", "program": "dft", "energy_above_hull_meV_per_atom": 11, "magnetic_order": "none"}, "notes_on_the_results": {"notes": ["The second strongest line, at 440 cm⁻¹, is 91% as strong as the strongest, so a small error could make them change places. No line or strength counts as a value, since the structure is unstable.", "The Born charges, as means over directions and each element's atoms, are 2.62 for Ba, 2.47 for Sr, 0.93 for B and −2.88 for N. A line's dipole needn't follow from the mean Born charges, since their principal values run from −0.41 to 3.60 for B and from −5.29 to −1.95 for N.", "An imaginary frequency means that in r²SCAN the crystal would distort along that vibration. Moving the atoms along the vibration at 118i cm⁻¹ would lower the space group to Amm2 or Pmm2, or further, depending on how its components are combined."]}, "run_times": {"this_property": ["r²SCAN DFPT Γ-point phonons, permittivity and Born charges with their ground state (7 atoms, 192 k-points, further k-points of its own for the field's response): 16 s on 16 vCPUs (AMD EPYC)."]}}